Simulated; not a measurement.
{"formula": "SrLaTeSe", "space_group": "R3m", "property": "electric field gradients and quadrupole couplings", "method": {"name": "r²SCAN+rVV10", "program": "dft", "known_error": "In our tests on 74 crystals, 83 quadrupole couplings of various elements lay typically 10% from the measured ones, and within 25% four times in five, though small ones can be far off."}, "notes": ["The gradients are for atoms at rest. Vzz is the tensor's principal value of largest size. A coupling is the size of eQVzz/h, for the isotope's tabulated quadrupole moment Q (Stone, IAEA, INDC(NDS)-0833, 2021).", "Spin–orbit coupling is left out, which can move the gradients at and beside Te. In our tests it moved some heavy elements' by next to nothing, and Bi's in Bi₂Se₃ by over half."], "caution": "Some of these results are doubtful; see the notes after them.", "structure": {"cell": {"a": 4.446, "c": 22.363}, "sites": [["Sr", "3a", 0, 0, 0], ["La", "3a", 0, 0, 0.4878], ["Te", "3a", 0, 0, 0.2425], ["Se", "3a", 0, 0, 0.7445]], "relaxed_in": "r²SCAN+rVV10", "starting_structure": "a calculated one from the Alexandria database"}, "values": {"sites": {"Sr": {"Vzz_1e21_V_per_m2": -0.27, "asymmetry": 0.0, "isotope": "87Sr", "quadrupole_coupling_size_MHz": 1.97, "highest_NQR_line_MHz": 0.328}, "La": {"Vzz_1e21_V_per_m2": 0.06, "asymmetry": 0.0, "Vzz_axis": "along c", "isotope": "139La", "quadrupole_coupling_size_MHz": 0.281, "highest_NQR_line_MHz": 0.06}, "Te": {"Vzz_1e21_V_per_m2": 2.83, "asymmetry": 0.0}, "Se": {"Vzz_1e21_V_per_m2": -1.08, "asymmetry": 0.0}}}, "ground_state": {"method": "r²SCAN+rVV10", "program": "dft", "energy_above_hull_meV_per_atom": 79, "magnetic_order": "none"}, "notes_on_the_results": {"notes": ["At La, a coarser mesh of k-points changes the gradient by 24%.", "At Sr, Te and Se, a coarser mesh of k-points may change the gradient by up to a quarter, or by 0.04 × 10²¹ V/m² where it is small."]}, "run_times": {"this_property": ["r²SCAN+rVV10 single point with electric field gradients, 2 runs (4 atoms): 11 s (2,916 k-points) and 20 s (8,788 k-points) on 16 vCPUs (AMD EPYC)."]}}